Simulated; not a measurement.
{"formula": "CaNi4Si2", "space_group": "I4/mcm", "property": "orbital make-up of the electronic states", "method": {"name": "r²SCAN, with Löwdin's projections of the states", "program": "our DFT code", "known_error": "In our tests on 61 crystals, our DFT code and VASP agreed within 0.05 eV on a centre and 1 point on a share nine times in ten, but another choice of orbitals often changes a share by 10 to 60% of itself, and typically moves a centre by 0.1 eV, or by 0.3 for an early metal's d and 0.7 for a metal's p."}, "notes": ["Our DFT code projects the states on free atoms' orbitals, made orthogonal by Löwdin's method, and our own script averages over energy, so counts and shares are approximate.", "A shell's centre is the mean energy of the middle 80% of its filled states, over all its element's atoms, and its marks are the means around their 10% and 90% points. Its count includes its share of the bonds, so a formally empty shell has one too.", "Energies are from the Fermi level, and states are counted down to −12 eV, or −17 for Si 3p. A shell may have gaps between its marks, so its centre is a mean and needn't be a level. Weight in a distant band can pull a mark far out, and the centre too.", "Densities of states are of both spins, and are converged to about 5%, except beside narrow peaks and in dips. Those at the Fermi level are averaged over about 0.1 eV, so beside a steep edge they take in its tail.", "The rest of the states lies in shells that aren't named, such as most elements' outer s, or in no orbital, as between the atoms. Most metals' empty p shells aren't projected on, so their neighbours' counts and shares take in part of that weight.", "The empty d shell of Ca is projected on for the shares, and not for the counts.", "The d shell of Ca is wide enough to take in part of the neighbours' states, so its weight at the Fermi level can be too high."], "values": {"filled_shells": {"Ni 3d": {"electrons_per_atom": 8.9, "centre_eV": -2.09, "lower_mark_eV": -3.9, "upper_mark_eV": -0.7}, "Si 3p": {"electrons_per_atom": 3.3, "centre_eV": -4.02, "lower_mark_eV": -6.3, "upper_mark_eV": -1.0}}, "states_at_the_fermi_level_per_eV_per_atom": 0.44, "mean_states_per_eV_per_atom_in_ranges_from_the_fermi_level": {"−1.5 to 0 eV": 1.38, "−0.3 to 0 eV": 0.53, "0 to 0.3 eV": 0.48, "0 to 1.5 eV": 0.39}, "shares_at_the_fermi_level_percent": {"Ni 3d": 59, "Si 3p": 20, "Ca 3d": 7, "the rest": 14}, "states_at_the_fermi_level_per_eV_per_atom_of_its_element": {"Ca 3d": 0.21, "Ni 3d": 0.46, "Si 3p": 0.31}}, "structure": {"cell": {"a": 7.214, "c": 7.167}, "sites": [["Ca", "4a", 0, 0, 0.25], ["Ni", "16l", 0.1442, 0.6442, 0.1624], ["Si", "8h", 0.3481, 0.8481, 0]], "relaxed_in": "r²SCAN", "starting_structure": "a calculated one, made by putting other elements into a structure from the Materials Project or the Crystallography Open Database and relaxing it with the learned potential PET-OMat"}, "ground_state": {"method": "r²SCAN", "program": "our DFT code", "energy_above_hull_meV_per_atom": 42, "magnetic_order": "none"}, "notes_on_the_results": {"notes": ["Within 1.5 eV of the Fermi level the density of states, per eV and atom and averaged over about 0.1 eV, is highest (1.95) at −0.65 eV. It stays above half of that from −1.78 to −0.43 eV, which reaches beyond those 1.5 eV. Within 1.5 eV of the Fermi level it is lowest (0.23) at +1.40 eV."]}, "run_times": {"this_property": ["Our DFT code, r²SCAN single point with density of states, 2 runs (14 atoms, 7×7×7 k-mesh, 13×13×13 k-mesh for the density of states): 42 to 57 s each on 16 vCPUs (Intel Xeon).", "Of these, the runs added for the analysis of the shells (methods run: r²SCAN) used 15 vCPU-minutes.", "Of these, the runs added for the analysis of the Fermi level (methods run: r²SCAN) used 11 vCPU-minutes.", "A calculation may also rest on runs that weren't added for it."]}}